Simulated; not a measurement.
{"material": "amorphous Ga₂O₃", "defect": "H in place of O", "method": "These results are calculated by density functional theory, in the hybrid HSE06 unless a key names another functional. The film is modelled by 6 periodic cells, with no surface, which were chosen from 8 for a low energy and a wide gap. First the learned potential PET-MAD-S 1.6 quenched them from the melt at about 50 K/ps, with springs to keep hot anions from pairing. r²SCAN then aged each by keeping whichever of over 100 local disturbances lowered it, and r²SCAN+rVV10 relaxed it to zero stress. Plain r²SCAN then relaxed its atoms once more. Each site is a random O atom of a cell. The film only relaxes about the defect, and isn't melted or annealed with it, so an impurity that was there during growth may be bonded otherwise. Our plane-wave PAW DFT code relaxed each charge at fixed volume and spin, first in r²SCAN (500 eV) from distorted starts and from the neighbouring charges' structures, and then in HSE06 (450 eV) from the best of those, at the k-point (¼, ¼, ¼), with Γ too for the band edges. Spin–orbit coupling and zero-point motion are left out. Charged cells have Kumagai and Oba's correction, and vertical levels that of Gake et al., both in our own code, with the film's dielectric constants from perturbation theory in r²SCAN, at Γ in one to three of its cells.", "known_error": "In our tests, mostly on vacancies, H and main-group guests in oxides and nitrides, a site's thermodynamic level in HSE06 moved by 0.05 eV in VASP at the same structures (root mean square), by 0.2 in a cell four times as large, and by 0.2 with 60% more starts, which moved a mean of six sites by 0.1. Most hardly moved, and a few by 1 eV or more. Those starts moved HSE06's vertical levels by 0.4 eV, and formation energies in both HSE06 and r²SCAN by 0.2, apart from two sites in Si₃N₄. Where we compared them, HSE06's gaps of such cells lay from about 1.5 eV under measured ones (SiO₂ and AlN) to about 1 over (Nb₂O₅), so whether a level near an edge is in a real film's gap isn't settled.", "check_against_measurements": "In HSE06, eleven vertical levels in amorphous oxides were 0.9 eV from measured absorption, photoemission and detrapping energies (root mean square), which misses our bar of 0.6, though an absorption also has the attraction that these leave out. The error in a change was 1.2 eV, against 2.1 for predicting none. HSE06's thermodynamic levels in two silicate glasses failed against redox potentials in melts: under 80% of pairs were in order, and changes were worse than predicting none. A melt compensates each charge and these cells don't, and the errors follow the defect's charge, by about 1 eV for each unit.", "definitions": "A level is the Fermi level at which two relaxed charges are equal in energy, whatever barrier lies between them. A vertical level keeps the atoms of its first charge, and has no attraction between electron and hole. Each method's edges are its own highest filled and lowest empty levels of the same cell with nothing added. They can be tail states, and they and the film's own traps can lie on the miscoordinated atoms that a fast quench leaves. U is the level at which a charge gains an electron less that at which it loses one. It is given only at sites where every carrier is on or beside the defect, so its mean needn't be the difference of the mean levels. A carrier counts as spread if under about half of it lies in a sphere of 15 atoms' volume. So small a cell can't hold a shallow, hydrogen-like state. A state with no unpaired electron is spin-restricted. Each method has its own state of each charge, which is the lowest that it found, except that one with a spread carrier has to be 0.7 eV lower to count, and one with a carrier trapped elsewhere 0.5 eV. Charges that weren't tried can be lower, as the film itself can trap further carriers. A bond is any contact within 0.45 Å of the covalent radii's sum that no third atom bridges at over 80°. Formation energies have the Fermi level at the method's own valence edge, and exchange atoms with H₂ molecules and O₂ molecules. They leave out what the glass itself gained, where undoing the defect shows a gain. An atom's spin or share is that in its Voronoi cell.", "charges_tried": ["+1", "0", "−1"], "site": "3 of 6", "place_angstrom": [3.61, 6.48, 8.43], "bonds_of_the_O_that_was_there_in_r2scan": "Ga at 1.83, Ga at 1.88, Ga at 1.93 Å", "the_host_cells_atoms_by_number_of_bonds_in_r2scan": {"Ga": {"4": 22, "5": 18, "6": 2}, "O": {"2": 3, "3": 56, "4": 4}}, "structure_before_relaxing_made_from_the_r2scan_host": {"lattice_angstrom": [[10.806, -0.07, -0.035], [-0.07, 10.583, -0.112], [-0.035, -0.112, 10.745]], "positions_angstrom": {"Ga1": [9.25, 9.66, 7.67], "Ga2": [9.23, 6.94, 7.1], "Ga3": [9.33, 4.71, 9.43], "Ga4": [7.07, 9.95, 10.01], "Ga5": [5.19, 6.93, 9.35], "Ga6": [2.98, 9.05, 2.95], "Ga7": [3.52, 6.32, 3.69], "Ga8": [4.7, 2.98, 5.58], "Ga9": [5.3, 7.41, 1.64], "Ga10": [4.58, 8.32, 5.96], "Ga11": [6.98, 2.64, 0.25], "Ga12": [6.96, 1.22, 7.16], "Ga13": [1.47, 4.55, 2.58], "Ga14": [0.19, 9.32, 2.29], "Ga15": [6.44, 6.15, 4.71], "Ga16": [2.56, 6.43, 0.53], "Ga17": [10.35, 1.29, 6.19], "Ga18": [8.07, 5.56, 0.99], "Ga19": [10.37, 1.89, 3.12], "Ga20": [6.03, 4.12, 8.46], "Ga21": [1.74, 10.31, -0.12], "Ga22": [2.32, 7.9, 8.3], "Ga23": [1.24, 3.4, 8.19], "Ga24": [3.61, 5.46, 6.91], "Ga25": [7.68, 8.98, 5.11], "Ga26": [8.5, 3.92, 6.48], "Ga27": [1.06, 5.81, 5.72], "Ga28": [9.66, 6.29, 3.71], "Ga29": [7.96, 0.65, 2.39], "Ga30": [4.7, 3.48, 2.39], "Ga31": [4.65, 10.1, 8.8], "Ga32": [5.39, 0.29, 4.36], "Ga33": [8.11, 8.37, 2.28], "Ga34": [7.47, 3.68, 3.42], "Ga35": [2.36, 1.11, 4.75], "Ga36": [1.15, 9.05, 5.66], "Ga37": [2.24, 0.47, 7.78], "Ga38": [9.81, 0.41, 0.25], "Ga39": [1.0, 3.13, 0.18], "Ga40": [4.85, 0.37, 1.41], "Ga41": [10.54, 7.56, 10.1], "Ga42": [3.93, 2.06, 10.05], "O43": [7.3, 3.02, 7.6], "O44": [4.03, 2.16, 1.29], "O45": [7.8, 7.31, 4.15], "O46": [8.97, 5.25, 7.72], "O47": [2.43, 10.4, 5.97], "O48": [5.88, 9.41, 5.22], "O49": [7.6, 4.71, 5.08], "O50": [1.52, 7.55, 6.65], "O51": [6.42, -0.01, 8.35], "O52": [4.71, 4.01, 7.12], "O53": [0.65, 1.14, 10.65], "O54": [0.64, 2.98, 2.08], "O55": [6.47, 5.82, 8.82], "O56": [2.88, 5.59, 5.24], "O57": [3.67, 0.01, 10.57], "O58": [6.49, 3.72, 1.75], "O59": [2.41, 3.07, 9.69], "O60": [0.94, 1.73, 7.51], "O61": [1.57, 7.26, 9.98], "O62": [0.52, 1.32, 4.57], "O63": [8.13, 8.39, 6.76], "O64": [10.63, 9.95, 6.46], "O65": [3.3, 4.61, 2.74], "O66": [6.13, 0.89, 2.8], "O67": [9.85, 7.72, 2.46], "O68": [3.65, 0.28, 3.68], "O69": [5.66, 8.67, 9.78], "O70": [8.1, 9.8, 3.56], "O71": [9.49, 6.14, 10.61], "O72": [8.54, 1.73, 0.84], "O73": [4.73, 9.13, 1.98], "O74": [5.32, 6.62, 6.1], "O75": [4.41, 6.54, 0.26], "O76": [7.93, 4.1, 10.45], "O77": [6.15, 0.88, 0.12], "O78": [10.01, 7.96, 8.4], "O79": [10.68, 3.52, 9.43], "O80": [7.88, 9.71, 0.99], "O81": [1.64, 4.89, 7.27], "O82": [8.57, 0.55, 6.6], "O83": [5.33, 6.34, 3.2], "O84": [2.98, 2.71, 5.21], "O85": [10.66, 9.24, 0.26], "O86": [1.43, 5.0, 0.78], "O87": [1.9, 9.82, 1.63], "O88": [10.09, 0.29, 2.22], "O89": [3.86, 1.15, 8.33], "O90": [1.13, 9.03, 3.87], "O91": [0.55, 5.44, 3.86], "O92": [7.11, 7.12, 1.27], "O93": [5.56, 3.56, 4.05], "O94": [5.72, 1.45, 5.79], "O95": [3.53, 8.1, 4.49], "O96": [8.68, 5.05, 2.66], "O97": [2.68, 7.2, 2.23], "O98": [8.57, 2.17, 3.53], "O99": [9.99, 3.09, 6.06], "O100": [3.92, 8.87, 7.59], "O101": [8.78, 10.36, 9.31], "O102": [1.69, 9.66, 8.81], "O103": [5.48, 3.07, 9.85], "O104": [10.1, 6.5, 5.55], "H105": [3.61, 6.48, 8.43]}}, "gap_in_hse06_ev": 3.79, "gap_in_r2scan_ev": 2.62, "levels": [{"charges": "+1/0", "above_valence_edge_in_hse06_ev": 4.38, "below_conduction_edge_in_hse06_ev": -0.59, "above_valence_edge_in_r2scan_ev": 3.43, "notes_on_hse06": ["Here it lies above the conduction edge, so charge 0 is at best metastable.", "Here the spin changes on the atoms beside the H, and hardly on the H itself."]}, {"charges": "0/−1", "above_valence_edge_in_hse06_ev": 3.54, "below_conduction_edge_in_hse06_ev": 0.25, "above_valence_edge_in_r2scan_ev": 2.72, "notes_on_hse06": ["Here neither charge is the lowest anywhere in the gap.", "Here the spin changes on the atoms beside the H, and hardly on the H itself."]}, {"charges": "+1/−1", "above_valence_edge_in_hse06_ev": 3.96, "below_conduction_edge_in_hse06_ev": -0.17, "above_valence_edge_in_r2scan_ev": 3.07, "notes_on_hse06": ["Here it lies above the conduction edge, so charge −1 is at best metastable."]}], "vertical_levels": [{"from_charge": "0", "to_charge": "+1", "above_valence_edge_in_hse06_ev": 2.56, "below_conduction_edge_in_hse06_ev": 1.24}, {"from_charge": "−1", "to_charge": "0", "above_valence_edge_in_hse06_ev": 1.97, "below_conduction_edge_in_hse06_ev": 1.82}], "u_by_charge_in_hse06_ev": {"0": -0.84}, "states_in_hse06": [{"charge": "+1", "unpaired_electrons": 0, "lowest_of_the_charges_tried_at_fermi_levels": "throughout the gap", "formation_energy_in_hse06_ev": 0.78, "formation_energy_in_r2scan_ev": 1.79, "correction_included_in_hse06_ev": 0.09, "bonds_of_the_added_H": "Ga at 1.58 Å", "unpaired_electrons_tried_in_either_method": [0], "starts": {"HSE06": 1, "r²SCAN": 8}, "largest_force_ev_per_angstrom": 0.02, "relaxed_positions_of_atoms_that_moved_over_0.15_angstrom": {"Ga5": [5.21, 7.15, 9.21], "Ga10": [4.62, 8.11, 5.98], "Ga15": [6.45, 6.03, 4.58], "Ga17": [10.27, 1.16, 6.11], "Ga22": [2.18, 8.0, 8.28], "Ga23": [0.51, 3.36, 7.76], "Ga24": [3.23, 5.12, 7.06], "Ga25": [7.59, 8.86, 5.09], "O49": [7.73, 4.68, 5.01], "O52": [4.6, 3.93, 7.17], "O55": [6.31, 5.87, 8.73], "O60": [0.83, 1.61, 7.49], "O64": [10.5, 9.86, 6.32], "O69": [5.73, 8.76, 9.91], "O74": [5.52, 6.55, 6.03], "O75": [4.34, 6.7, 0.03], "O81": [1.35, 4.83, 7.15], "O99": [9.95, 3.04, 6.38], "O100": [4.09, 8.37, 7.9], "H105": [3.42, 6.11, 8.28]}}, {"charge": "0", "unpaired_electrons": 1, "carriers": "on or beside the defect", "formation_energy_in_hse06_ev": 5.16, "formation_energy_in_r2scan_ev": 5.22, "bonds_of_the_added_H": "Ga at 1.56 Å", "atoms_with_most_spin": [{"atom": "Ga5", "spin": 0.25, "from_the_added_atom_angstrom": 2.3, "bonds": "O at 1.78, O at 1.85, O at 1.90 Å"}, {"atom": "Ga22", "spin": 0.15, "from_the_added_atom_angstrom": 2.1, "bonds": "O at 1.87, O at 1.91, O at 1.94, O at 2.00 Å"}, {"atom": "H105", "spin": 0.1}], "unpaired_electrons_tried_in_either_method": [1], "starts": {"HSE06": 1, "r²SCAN": 14}, "largest_force_ev_per_angstrom": 0.019, "relaxed_positions_of_atoms_that_moved_over_0.15_angstrom": {"Ga5": [4.98, 7.1, 9.41], "Ga15": [6.55, 6.27, 4.63], "Ga24": [4.05, 5.62, 6.76], "Ga25": [7.79, 9.21, 5.19], "O46": [8.8, 5.24, 7.72], "O55": [6.05, 5.89, 8.65], "O74": [5.41, 6.71, 6.01], "O76": [7.81, 4.2, 10.37], "O81": [1.07, 4.94, 7.36], "O82": [8.44, 0.36, 6.44], "O99": [9.78, 2.94, 6.0], "O100": [4.05, 8.74, 7.63], "H105": [3.38, 6.14, 8.08]}}, {"charge": "−1", "unpaired_electrons": 0, "carriers": "on or beside the defect", "formation_energy_in_hse06_ev": 8.71, "formation_energy_in_r2scan_ev": 7.94, "correction_included_in_hse06_ev": 0.22, "bonds_of_the_added_H": "Ga at 1.54 Å", "shortest_new_or_shortened_unbridged_contacts_between_the_films_cations": ["Ga5–Ga22 at 2.47 Å"], "other_minima": [{"uncorrected_energy_over_this_in_hse06_ev": 1.16, "unpaired_electrons": 2, "carriers": "some away from the defect"}], "unpaired_electrons_tried_in_either_method": [0, 2], "starts": {"HSE06": 2, "r²SCAN": 15}, "largest_force_ev_per_angstrom": 0.031, "relaxed_positions_of_atoms_that_moved_over_0.15_angstrom": {"Ga5": [4.68, 7.16, 9.43], "Ga10": [4.66, 8.43, 5.89], "Ga15": [6.57, 6.28, 4.65], "Ga22": [2.53, 7.89, 8.47], "Ga24": [4.18, 5.61, 6.93], "Ga25": [7.83, 9.23, 5.18], "Ga27": [1.19, 5.85, 5.86], "O45": [7.92, 7.41, 4.13], "O46": [8.71, 5.27, 7.71], "O48": [5.98, 9.4, 5.06], "O50": [1.64, 7.57, 6.78], "O52": [4.97, 3.95, 6.92], "O55": [5.66, 5.86, 8.56], "O56": [3.0, 5.55, 5.39], "O61": [1.49, 7.14, 10.06], "O74": [5.43, 6.74, 6.03], "O75": [4.36, 6.45, 0.39], "O76": [7.74, 4.22, 10.28], "O79": [10.55, 3.45, 9.54], "O81": [0.77, 4.89, 7.33], "O82": [8.44, 0.34, 6.42], "O93": [5.61, 3.44, 3.96], "O99": [9.72, 2.88, 5.93], "O100": [4.04, 9.01, 7.45], "O104": [10.23, 6.67, 5.51], "H105": [3.04, 5.63, 7.97]}}]}